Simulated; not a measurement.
{"subject": "A step of wet etching: the Si–Ge bond of SiH(OH)₂–GeH₃, attacked in water by water, helped by H₃PO₄, with 3 further water molecules", "context": "The cluster is a free molecule that stands for one site of SiGe, with no lattice to hold it. The etchant is met in hot phosphoric acid. Clusters and etchants are crossed systematically, so this needn't be a workable etch, and one step's rate isn't a film's etch rate.", "cluster_smiles": "O[SiH:1](O)[GeH3:2]", "etchant_smiles": "[OH2:3].OP(O)(O)=O", "numbered_atoms": "1 is the centre, 2 leaves it, and 3 or an atom like it attacks. Protons on N, O, S and halogens are free to move, so the names are of the starting forms.", "total_charge": 0, "method": {"search": "A learned potential (OrbMol-v2), with a correction for the solvent that we fitted to DFT, searched at random for the complexes, intermediates and saddles, with protons passing directly or by way of the other molecules. It kept only paths on which the named etchant breaks the named bond, though a water may bind the centre too, and which leave the cluster's other bonds whole. So an attack by another of the molecules, on another bond or on a capping group may be faster. Most of that search ran on a quicker network that we taught to copy the potential, which then refined the lowest. All structures are closed shells, so no path by way of radicals, or of the solid's own electrons and holes, was searched.", "structures_and_vibrations": "B3LYP-D4 in PySCF, in a C-PCM continuum of water with SMD's radii (but at least 2 Å for metals), then converged the lowest candidates, followed each saddle downhill to both its ends by relaxations in short steps, and gave the vibrations, by differences of its forces. Its basis is def2-SVP on H to F, and def2-TZVP on heavier atoms without the main groups' f functions, with diffuse functions on N, chalcogens and halogens. Every structure, vibration and energy here is from DFT or beyond. ", "energies": "Final energies are single points by PySCF, in the def2-TZVPD basis with density fitting, in SMD's continuum of water at 25 °C, with SMD18's radii for Br and I and at least 2 Å for each metal. Elements past Kr have def2's scalar-relativistic core potentials, and there is no other relativity, no spin–orbit coupling and no counterpoise correction. The second continuum is C-PCM, with 1.2 times the van der Waals radii (1.32 Å for H, and at least 2.4 Å for metals) and no surface tensions. The values in a vacuum are on the same structures. There most ions with two or more negative charges don't bind their last electrons, which only the basis holds in. CCSD(T) is a composite estimate of its basis limit in a vacuum, with ωB97M-V's solvation energy added: Hartree–Fock in quadruple zeta, MP2's correlation extrapolated from triple and quadruple zeta (both by PySCF), and Psi4's DLPNO-CCSD(T) less its local MP2 in triple zeta, with its normal cut-offs, but for a tight one on pairs and looser ones on triples. The bases are jun-cc-pV(n+d)Z for H, B to F and Al to Cl, cc-pwCVnZ for the d block, and aug-cc-pwCVnZ less its highest diffuse shell for the heavier p block, with core potentials from Cu on. The d block's outer cores and the heavier p block's d shells are correlated, and other cores are frozen. On 14 small reactions of ours, the local approximation was 0.014 eV (0.6% of their mean size) from canonical CCSD(T) on average, and at most 0.04 eV (3%), and bound every complex a little too weakly.", "charges_and_bond_orders": "Charges, Wiberg's bond orders (both in intrinsic atomic orbitals) and frontier levels are ωB97M-V's in SMD. Atoms are numbered by their lines in that point's own structure, and angles are in degrees.", "free_energies": "A free energy adds to each method's energy the zero-point and thermal terms of a rigid rotor and harmonic oscillator, with Grimme's free-rotor entropy for soft modes, at 1 mol/L. Each state is the lowest arrangement that was found for it, with no symmetry number or entropy of conformers, so values are for one bond. Changes of conformer and of hydrogen bonds, the moves of protons away from an intermediate's centre or within the reactants' and products' complexes, and a metal's uptake of water are all taken to be fast.", "barriers_and_rates": "The barrier is the largest rise in free energy along the path, from the separate reactants, their complex, or any intermediate that is reached before that rise's top. B3LYP-D4, with estimated thermal terms, judges which minima off the path are so reached. But where such a minimum seemed deep enough to raise the barrier, and its way in lay within about 30 kJ/mol of that top, ωB97M-V at 25 °C settles it for all methods. Every method's barrier is along the path that is lowest by ωB97M-V, which needn't be its own lowest. Rates are Eyring's, with no tunnelling or recrossing. The continuum is that of pure water at 25 °C at every temperature, which is a rough stand-in for a hot or concentrated bath, and its own entropy is counted in the energy. Bringing molecules together costs a gas's entropy here, so a barrier from the separate reactants probably grows too fast with temperature, by roughly 15 kJ/mol in 100 K, and these rates give no reliable activation energy."}, "known_errors": "These calculations missed their check against measurements, in every method. On 31 measured rates of molecules in water, ωB97M-V's barriers are 13 kJ/mol (17%) off on average, which is over a hundredfold in rate. It orders 49 of 53 clearly different pairs of molecules' rates rightly, but its differences are about as far off as the measured ones are large. Against 19 etch rates of Si, Ge and their compounds, each taken as one site's barrier, it's 27 kJ/mol (30%) off, and orders only 16 of 21 clear pairs rightly, so it doesn't predict selectivities. Its 22 activation energies are 30 kJ/mol (51%) too low on average. No molecule tested an oxidation, fluoride's attack on Si, or any bond of Si or Ge but Si–O, and nothing tested HfO₂, ZrO₂, a low-k film or any III–V compound but AlN. For bonds of Ge, ωB97M-V rightly makes SiGe slower than Si in TMAH, but with a barrier 40 kJ/mol (46%) too high. That of Ge in H₂O₂ is 57 (83%) too high, which wrongly makes it slower than Si there, though it really etches far faster. Water's own path also runs in such a bath, so a barrier above water's doesn't mean that this etchant slows the step. In our own tests, three new searches in place of the one, with an earlier and less thorough way of following them up, moved 102 barriers by 4 kJ/mol (6%) on average, 13 of them by over 10, and by at most 26. Converging and vibrating the structures again in a triple-zeta basis on every atom moved 21 smaller cases' barriers by 1.2 kJ/mol (1.4%) on average, and by at most 4. The forces leave out the grid's response. Adding it, on a finer grid, moved 34 structures' free energies by 0.3 kJ/mol on average (0.4% of a typical barrier), and by at most 3.", "separate_reactants": {"about": "The zero of every level is the cluster alone at 1 mol/L, and the etchant together with its waters at 1 mol/L, each in the continuum.", "cluster": {"centre": "Si2", "centre's_charge": 1.28, "centre's_neighbours": [{"atoms": "Si2–Ge4", "group": "GeH₃, which leaves", "length_ang": 2.392, "bond_order": 0.92, "charge": 0.14}, {"atoms": "Si2–O1", "group": "OH", "length_ang": 1.658, "bond_order": 0.75, "charge": -0.91, "hydrogen_bonds_accepted": 0, "angle_from_the_leaving_atom": 110}, {"atoms": "Si2–O3", "group": "OH", "length_ang": 1.658, "bond_order": 0.75, "charge": -0.91, "hydrogen_bonds_accepted": 0, "angle_from_the_leaving_atom": 111}, {"atoms": "Si2–H6", "group": "H", "length_ang": 1.477, "bond_order": 0.89, "charge": -0.18, "angle_from_the_leaving_atom": 115}], "highest_filled_eV": -9.667, "lowest_empty_eV": 0.887}, "etchant_with_its_waters": {"molecules": "H₃PO₄ + 4 H₂O", "highest_filled_eV": -11.133}}, "mechanism": "associative: the centre takes a new group, and the bond breaks afterwards", "lowest_path_found": [{"point": "the reactants' complex", "molecules": "H₃PO₄ + GeSiH₆O₂ + 4 H₂O", "free_energy_at_25_C_kJ_per_mol": {"ωB97M-V": 21.6, "PBE0-D3(BJ)": 14.9, "r²SCAN-D4": 15.0, "LC-ωPBE-D3(BJ)": 20.8, "ωB97M-V in C-PCM": 23.7}, "energy_without_thermal_terms_by_ωB97M-V_kJ_per_mol": -43.5, "centre": "Si2", "centre's_charge": 1.23, "centre's_neighbours": [{"atoms": "Si2–Ge4", "group": "GeH₃, which leaves", "length_ang": 2.388, "bond_order": 0.94, "charge": 0.17}, {"atoms": "Si2–O1", "group": "OH", "length_ang": 1.665, "bond_order": 0.74, "charge": -0.89, "hydrogen_bonds_accepted": 1, "angle_from_the_leaving_atom": 106}, {"atoms": "Si2–O3", "group": "OH", "length_ang": 1.66, "bond_order": 0.75, "charge": -0.9, "hydrogen_bonds_accepted": 1, "angle_from_the_leaving_atom": 112}, {"atoms": "Si2–H15", "group": "H", "length_ang": 1.481, "bond_order": 0.89, "charge": -0.17, "angle_from_the_leaving_atom": 115}]}, {"point": "saddle 1", "what": "Between the two ends of its descents, Si2–O5 forms and H22 moves from O5 to O6.", "unstable_mode_per_cm": "641i", "that_mode_mostly_changes": ["O5–H22", "O6–H22"], "free_energy_at_25_C_kJ_per_mol": {"ωB97M-V": 81.1, "PBE0-D3(BJ)": 70.3, "r²SCAN-D4": 62.5, "LC-ωPBE-D3(BJ)": 77.4, "ωB97M-V in C-PCM": 82.5}, "energy_without_thermal_terms_by_ωB97M-V_kJ_per_mol": 23.0, "note": "By ωB97M-V, with the thermal terms, it lies under a neighbouring minimum, and so is no barrier from that side.", "centre": "Si2", "centre's_charge": 1.27, "centre's_neighbours": [{"atoms": "Si2–Ge4", "group": "GeH₃, which leaves", "length_ang": 2.415, "bond_order": 0.88, "charge": 0.12}, {"atoms": "Si2–O1", "group": "OH", "length_ang": 1.709, "bond_order": 0.65, "charge": -0.84, "hydrogen_bonds_accepted": 1, "angle_from_the_leaving_atom": 121}, {"atoms": "Si2–O3", "group": "OH", "length_ang": 1.712, "bond_order": 0.65, "charge": -0.87, "hydrogen_bonds_accepted": 1, "angle_from_the_leaving_atom": 122}, {"atoms": "Si2–O5", "group": "OH", "length_ang": 1.893, "bond_order": 0.41, "charge": -0.77, "hydrogen_bonds_accepted": 2, "angle_from_the_leaving_atom": 90}, {"atoms": "Si2–H15", "group": "H", "length_ang": 1.534, "bond_order": 0.77, "charge": -0.28, "angle_from_the_leaving_atom": 92}], "other_changing_bonds": [{"atoms": "O5–H22", "length_ang": 1.249, "bond_order": 0.38}, {"atoms": "O6–H22", "length_ang": 1.172, "bond_order": 0.46}], "other_imaginary_modes_counted_as_real_per_cm": ["80i"]}, {"point": "intermediate 1", "what": "an adduct", "molecules": "GeSiH₇O₃⁻ + H₃PO₄ + H₃O⁺ + 2 H₂O", "free_energy_at_25_C_kJ_per_mol": {"ωB97M-V": 83.2, "PBE0-D3(BJ)": 73.2, "r²SCAN-D4": 66.3, "LC-ωPBE-D3(BJ)": 81.2, "ωB97M-V in C-PCM": 81.7}, "energy_without_thermal_terms_by_ωB97M-V_kJ_per_mol": 18.8, "centre": "Si2", "centre's_charge": 1.29, "centre's_neighbours": [{"atoms": "Si2–Ge4", "group": "GeH₃, which leaves", "length_ang": 2.425, "bond_order": 0.86, "charge": 0.1}, {"atoms": "Si2–O1", "group": "OH", "length_ang": 1.717, "bond_order": 0.64, "charge": -0.84, "hydrogen_bonds_accepted": 1, "angle_from_the_leaving_atom": 122}, {"atoms": "Si2–O3", "group": "OH", "length_ang": 1.722, "bond_order": 0.64, "charge": -0.86, "hydrogen_bonds_accepted": 1, "angle_from_the_leaving_atom": 121}, {"atoms": "Si2–O5", "group": "OH", "length_ang": 1.825, "bond_order": 0.47, "charge": -0.83, "hydrogen_bonds_accepted": 2, "angle_from_the_leaving_atom": 92}, {"atoms": "Si2–H15", "group": "H", "length_ang": 1.541, "bond_order": 0.76, "charge": -0.29, "angle_from_the_leaving_atom": 90}]}, {"point": "saddle 2", "what": "Between the two ends of its descents, Si2–Ge4 breaks.", "unstable_mode_per_cm": "116i", "that_mode_mostly_changes": ["Si2–Ge4"], "free_energy_at_25_C_kJ_per_mol": {"ωB97M-V": 87.2, "PBE0-D3(BJ)": 81.2, "r²SCAN-D4": 76.4, "LC-ωPBE-D3(BJ)": 100.8, "ωB97M-V in C-PCM": 85.3}, "energy_without_thermal_terms_by_ωB97M-V_kJ_per_mol": 27.2, "centre": "Si2", "centre's_charge": 1.55, "centre's_neighbours": [{"atoms": "Si2–Ge4", "group": "GeH₃, which leaves", "length_ang": 2.985, "bond_order": 0.36, "charge": -0.29}, {"atoms": "Si2–O1", "group": "OH", "length_ang": 1.703, "bond_order": 0.62, "charge": -0.86, "hydrogen_bonds_accepted": 1, "angle_from_the_leaving_atom": 176}, {"atoms": "Si2–O3", "group": "OH", "length_ang": 1.675, "bond_order": 0.68, "charge": -0.85, "hydrogen_bonds_accepted": 1, "angle_from_the_leaving_atom": 86}, {"atoms": "Si2–O5", "group": "OH", "length_ang": 1.666, "bond_order": 0.71, "charge": -0.87, "hydrogen_bonds_accepted": 1, "angle_from_the_leaving_atom": 86}, {"atoms": "Si2–H15", "group": "H", "length_ang": 1.47, "bond_order": 0.84, "charge": -0.2, "angle_from_the_leaving_atom": 76}], "other_imaginary_modes_counted_as_real_per_cm": ["41i"]}, {"point": "intermediate 2", "what": "an intermediate with the bond broken and a new group on the centre", "molecules": "H₃PO₄ + SiH₄O₃ + GeH₃⁻ + H₃O⁺ + 2 H₂O", "free_energy_at_25_C_kJ_per_mol": {"ωB97M-V": 63.2, "PBE0-D3(BJ)": 58.1, "r²SCAN-D4": 49.3, "LC-ωPBE-D3(BJ)": 80.6, "ωB97M-V in C-PCM": 66.7}, "energy_without_thermal_terms_by_ωB97M-V_kJ_per_mol": 4.3, "centre": "Si2", "centre's_charge": 1.7, "centre's_neighbours": [{"atoms": "Si2–Ge4", "group": "GeH₃, which leaves", "length_ang": 4.385, "bond_order": 0, "charge": -0.33}, {"atoms": "Si2–O1", "group": "OH", "length_ang": 1.645, "bond_order": 0.75, "charge": -0.89, "hydrogen_bonds_accepted": 1, "angle_from_the_leaving_atom": 136}, {"atoms": "Si2–O3", "group": "OH", "length_ang": 1.633, "bond_order": 0.75, "charge": -0.88, "hydrogen_bonds_accepted": 1, "angle_from_the_leaving_atom": 37}, {"atoms": "Si2–O5", "group": "OH", "length_ang": 1.659, "bond_order": 0.7, "charge": -0.88, "hydrogen_bonds_accepted": 1, "angle_from_the_leaving_atom": 83}, {"atoms": "Si2–H15", "group": "H", "length_ang": 1.47, "bond_order": 0.85, "charge": -0.2, "angle_from_the_leaving_atom": 103}]}, {"point": "saddle 3", "what": "Between the two ends of its descents, H27 moves from O12 to Ge4.", "unstable_mode_per_cm": "804i", "that_mode_mostly_changes": ["O12–H27", "Ge4–H27"], "free_energy_at_25_C_kJ_per_mol": {"ωB97M-V": 56.9, "PBE0-D3(BJ)": 51.1, "r²SCAN-D4": 41.9, "LC-ωPBE-D3(BJ)": 69.6, "ωB97M-V in C-PCM": 55.1}, "energy_without_thermal_terms_by_ωB97M-V_kJ_per_mol": 9.5, "note": "By ωB97M-V, with the thermal terms, it lies under a neighbouring minimum, and so is no barrier from that side.", "centre": "Si2", "centre's_charge": 1.69, "centre's_neighbours": [{"atoms": "Si2–Ge4", "group": "GeH₃, which leaves", "length_ang": 4.735, "bond_order": 0, "charge": -0.16}, {"atoms": "Si2–O1", "group": "OH", "length_ang": 1.647, "bond_order": 0.73, "charge": -0.89, "hydrogen_bonds_accepted": 1, "angle_from_the_leaving_atom": 146}, {"atoms": "Si2–O3", "group": "OH", "length_ang": 1.652, "bond_order": 0.72, "charge": -0.86, "hydrogen_bonds_accepted": 1, "angle_from_the_leaving_atom": 40}, {"atoms": "Si2–O5", "group": "OH", "length_ang": 1.639, "bond_order": 0.76, "charge": -0.88, "hydrogen_bonds_accepted": 1, "angle_from_the_leaving_atom": 92}, {"atoms": "Si2–H15", "group": "H", "length_ang": 1.467, "bond_order": 0.86, "charge": -0.19, "angle_from_the_leaving_atom": 86}], "other_changing_bonds": [{"atoms": "Ge4–H27", "length_ang": 1.924, "bond_order": 0.47}, {"atoms": "O12–H27", "length_ang": 1.176, "bond_order": 0.45}]}, {"point": "the products' complex", "molecules": "H₃PO₄ + SiH₄O₃ + GeH₄ + 3 H₂O", "free_energy_at_25_C_kJ_per_mol": {"ωB97M-V": -78.7, "PBE0-D3(BJ)": -65.4, "r²SCAN-D4": -78.0, "LC-ωPBE-D3(BJ)": -70.6, "ωB97M-V in C-PCM": -83.2}, "energy_without_thermal_terms_by_ωB97M-V_kJ_per_mol": -131.2, "centre": "Si2", "centre's_charge": 1.67, "centre's_neighbours": [{"atoms": "Si2–Ge4", "group": "GeH₄, which leaves", "length_ang": 4.554, "bond_order": 0, "charge": 0.38}, {"atoms": "Si2–O1", "group": "OH", "length_ang": 1.637, "bond_order": 0.78, "charge": -0.93, "hydrogen_bonds_accepted": 0}, {"atoms": "Si2–O3", "group": "OH", "length_ang": 1.662, "bond_order": 0.69, "charge": -0.89, "hydrogen_bonds_accepted": 1}, {"atoms": "Si2–O11", "group": "OH", "length_ang": 1.634, "bond_order": 0.79, "charge": -0.94, "hydrogen_bonds_accepted": 0}, {"atoms": "Si2–H15", "group": "H", "length_ang": 1.469, "bond_order": 0.86, "charge": -0.2}]}], "barrier": {"at_25_C_kJ_per_mol": {"ωB97M-V": 87.2, "PBE0-D3(BJ)": 81.2, "r²SCAN-D4": 76.4, "LC-ωPBE-D3(BJ)": 100.8, "ωB97M-V in C-PCM": 85.3}, "range_over_the_methods_kJ_per_mol": 24.4, "that_range_as_percent_of_ωB97M-V's_barrier": 28, "by_ωB97M-V_it_runs": "from the separate reactants to saddle 2", "its_parts_by_ωB97M-V_kJ_per_mol": {"energy_in_a_vacuum": 2.6, "the_continuum": 24.7, "zero_point_energy": 3.7, "thermal_enthalpy": -3.1, "minus_T_times_entropy": 59.4}, "the_same_rise_by_the_structures'_B3LYP-D4_kJ_per_mol": 90.1}, "rates": [{"celsius": 25, "barrier_by_ωB97M-V_kJ_per_mol": 87.2, "log10_of_the_rate_per_second_with_1_mol_per_L_of_etchant": {"ωB97M-V": -2.5, "PBE0-D3(BJ)": -1.4, "r²SCAN-D4": -0.6, "LC-ωPBE-D3(BJ)": -4.9, "ωB97M-V in C-PCM": -2.2}, "log10_of_the_dilute_rate_constant_from_the_separate_reactants_by_ωB97M-V_L_per_mol_s": -2.5}, {"celsius": 80, "barrier_by_ωB97M-V_kJ_per_mol": 98.8, "log10_of_the_rate_per_second_with_1_mol_per_L_of_etchant": {"ωB97M-V": -1.7, "PBE0-D3(BJ)": -0.9, "r²SCAN-D4": -0.2, "LC-ωPBE-D3(BJ)": -3.8, "ωB97M-V in C-PCM": -1.5}}, {"celsius": 160, "barrier_by_ωB97M-V_kJ_per_mol": 115.9, "log10_of_the_rate_per_second_with_1_mol_per_L_of_etchant": {"ωB97M-V": -1.0, "PBE0-D3(BJ)": -0.3, "r²SCAN-D4": 0.3, "LC-ωPBE-D3(BJ)": -2.7, "ωB97M-V in C-PCM": -0.8}}], "another_path": {"mechanism": "associative: the centre takes a new group, and the bond breaks afterwards", "points": ["the reactants' complex", {"point": "saddle 4", "what": "Between the two ends of its descents, Si2–O5 forms.", "unstable_mode_per_cm": "80i", "that_mode_mostly_changes": ["Si2–O5"], "free_energy_at_25_C_kJ_per_mol": {"ωB97M-V": 65.7, "PBE0-D3(BJ)": 66.6, "r²SCAN-D4": 61.6, "LC-ωPBE-D3(BJ)": 69.5, "ωB97M-V in C-PCM": 66.7}, "energy_without_thermal_terms_by_ωB97M-V_kJ_per_mol": -1.8, "centre": "Si2", "centre's_charge": 1.24, "centre's_neighbours": [{"atoms": "Si2–Ge4", "group": "GeH₃, which leaves", "length_ang": 2.393, "bond_order": 0.92, "charge": 0.17}, {"atoms": "Si2–O1", "group": "OH", "length_ang": 1.692, "bond_order": 0.68, "charge": -0.84, "hydrogen_bonds_accepted": 1, "angle_from_the_leaving_atom": 118}, {"atoms": "Si2–O3", "group": "OH", "length_ang": 1.681, "bond_order": 0.71, "charge": -0.88, "hydrogen_bonds_accepted": 1, "angle_from_the_leaving_atom": 119}, {"atoms": "Si2–O5", "group": "OH₂", "length_ang": 2.242, "bond_order": 0.21, "charge": -0.74, "hydrogen_bonds_accepted": 0, "angle_from_the_leaving_atom": 82}, {"atoms": "Si2–H15", "group": "H", "length_ang": 1.508, "bond_order": 0.83, "charge": -0.24, "angle_from_the_leaving_atom": 101}]}, {"point": "intermediate 3", "what": "an adduct", "molecules": "GeSiH₈O₃ + H₃PO₄ + 3 H₂O", "free_energy_at_25_C_kJ_per_mol": {"ωB97M-V": 62.0, "PBE0-D3(BJ)": 58.5, "r²SCAN-D4": 52.8, "LC-ωPBE-D3(BJ)": 66.5, "ωB97M-V in C-PCM": 57.4}, "energy_without_thermal_terms_by_ωB97M-V_kJ_per_mol": -6.7, "centre": "Si2", "centre's_charge": 1.32, "centre's_neighbours": [{"atoms": "Si2–Ge4", "group": "GeH₃, which leaves", "length_ang": 2.481, "bond_order": 0.8, "charge": 0.03}, {"atoms": "Si2–O1", "group": "OH₂", "length_ang": 1.963, "bond_order": 0.35, "charge": -0.71, "hydrogen_bonds_accepted": 0, "angle_from_the_leaving_atom": 176}, {"atoms": "Si2–O3", "group": "OH", "length_ang": 1.698, "bond_order": 0.67, "charge": -0.86, "hydrogen_bonds_accepted": 1, "angle_from_the_leaving_atom": 97}, {"atoms": "Si2–O5", "group": "OH", "length_ang": 1.687, "bond_order": 0.69, "charge": -0.87, "hydrogen_bonds_accepted": 1, "angle_from_the_leaving_atom": 97}, {"atoms": "Si2–H15", "group": "H", "length_ang": 1.484, "bond_order": 0.83, "charge": -0.22, "angle_from_the_leaving_atom": 95}]}, {"point": "saddle 5", "what": "Between the two ends of its descents, Si2–Ge4 breaks and H14 moves from O1 to O8.", "unstable_mode_per_cm": "113i", "that_mode_mostly_changes": ["Si2–Ge4"], "free_energy_at_25_C_kJ_per_mol": {"ωB97M-V": 88.5, "PBE0-D3(BJ)": 83.3, "r²SCAN-D4": 78.6, "LC-ωPBE-D3(BJ)": 101.7, "ωB97M-V in C-PCM": 85.7}, "energy_without_thermal_terms_by_ωB97M-V_kJ_per_mol": 27.3, "centre": "Si2", "centre's_charge": 1.54, "centre's_neighbours": [{"atoms": "Si2–Ge4", "group": "GeH₃, which leaves", "length_ang": 2.991, "bond_order": 0.37, "charge": -0.28}, {"atoms": "Si2–O1", "group": "OH", "length_ang": 1.697, "bond_order": 0.63, "charge": -0.87, "hydrogen_bonds_accepted": 1, "angle_from_the_leaving_atom": 178}, {"atoms": "Si2–O3", "group": "OH", "length_ang": 1.674, "bond_order": 0.69, "charge": -0.85, "hydrogen_bonds_accepted": 1, "angle_from_the_leaving_atom": 85}, {"atoms": "Si2–O5", "group": "OH", "length_ang": 1.677, "bond_order": 0.68, "charge": -0.85, "hydrogen_bonds_accepted": 1, "angle_from_the_leaving_atom": 85}, {"atoms": "Si2–H15", "group": "H", "length_ang": 1.469, "bond_order": 0.84, "charge": -0.2, "angle_from_the_leaving_atom": 78}], "other_changing_bonds": [{"atoms": "O1–H14", "length_ang": 1.487, "bond_order": 0.2}, {"atoms": "O8–H14", "length_ang": 1.04, "bond_order": 0.63}]}, "intermediate 2", "saddle 3", "the products' complex"], "barrier_at_25_C_kJ_per_mol": {"ωB97M-V": 88.5, "PBE0-D3(BJ)": 83.3, "r²SCAN-D4": 78.6, "LC-ωPBE-D3(BJ)": 101.7, "ωB97M-V in C-PCM": 85.7}}, "net_reaction": {"about": "That bond's reaction with the neutral reagent, between separate molecules in the continuum with no explicit water, each at 1 mol/L but for water, which is pure. Against eight measured equilibria, ωB97M-V's net reactions are 28 kJ/mol (109%) too favourable for the four in which HF replaces a borate's OH, and 6 (47%) off on average for the rest.", "smiles": "O + O[SiH](O)[GeH3] >> O[SiH](O)O + [GeH4]", "free_energy_at_25_C_kJ_per_mol": {"ωB97M-V": -113.5, "PBE0-D3(BJ)": -97.4, "r²SCAN-D4": -110.1, "LC-ωPBE-D3(BJ)": -104.4, "CCSD(T)": -109.9, "ωB97M-V in C-PCM": -118.1}, "energy_without_thermal_terms_by_ωB97M-V_kJ_per_mol": -98.0}, "other_saddles_or_held_points": {"about": "These are the structures' own B3LYP-D4 energies, with no thermal terms, above the reactants' complex. None is on the paths above.", "list": [{"between": ["the reactants' complex", "intermediate 2"], "is_a_saddle": true, "energy_kJ_per_mol": 87.6, "changing_bonds_ang": ["Si–Ge 3.09", "O–H 1.53", "O–H 1.03"]}]}, "starts_in_the_search": 8859, "series": ["Si–GeH₃, with H or OH on the centre, in which what changes is the number of OH groups on the centre", "SiH(OH)₂–GeH₃ with each etchant"], "structures_ang": {"the separate cluster": ["O -0.442 -1.701 1.087", "Si 0.398 -0.875 -0.080", "O 1.960 -0.558 0.377", "Ge -0.744 1.148 -0.652", "H -0.823 -1.207 1.831", "H 0.532 -1.844 -1.187", "H 2.138 0.203 0.952", "H -0.826 2.081 0.575", "H -0.011 1.902 -1.780", "H -2.182 0.850 -1.123"], "the reactants' complex": ["O 1.753 -0.594 0.493", "Si 2.075 -0.258 -1.105", "O 0.861 -0.866 -2.061", "Ge 2.209 2.121 -1.260", "O -0.512 2.973 1.671", "O -1.406 0.183 -1.095", "P -1.757 -0.279 0.278", "O -3.074 0.287 0.876", "O -0.639 0.122 1.333", "O -1.986 -1.828 0.378", "O 1.589 -3.165 1.110", "O -3.164 2.829 1.098", "O -0.225 -3.214 -0.984", "H 0.301 -0.127 1.060", "H 3.298 -0.976 -1.532", "H -0.027 -0.459 -1.867", "H 2.787 2.546 -2.625", "H 0.807 2.748 -1.119", "H 3.112 2.697 -0.150", "H 0.969 -3.403 0.382", "H 0.008 3.308 0.923", "H 0.202 -2.538 -1.557", "H -3.142 1.314 0.969", "H -0.428 2.000 1.609", "H 1.777 -1.560 0.771", "H 2.388 -3.689 0.948", "H -3.684 3.118 1.864", "H -2.217 3.027 1.327", "H -0.531 -3.924 -1.570", "H -1.345 -2.393 -0.165"], "saddle 1": ["O 2.178 -0.397 -0.741", "Si 0.867 -0.495 -1.833", "O -0.441 -1.486 -1.346", "Ge 0.755 0.913 -3.793", "O 0.086 0.876 -0.788", "O -1.054 0.480 1.310", "P -0.730 -0.760 2.160", "O 0.598 -0.701 2.862", "O -1.844 -0.948 3.248", "O -0.845 -2.027 1.215", "O -4.286 -1.236 2.370", "O 2.403 0.562 1.613", "O 1.507 2.799 0.686", "H 2.865 -1.054 -0.931", "H 1.535 -1.622 -2.631", "H -0.397 -2.364 -1.756", "H -0.037 2.244 -3.703", "H 0.157 0.118 -4.982", "H 2.195 1.291 -4.231", "H -0.710 -1.832 0.236", "H -0.580 1.363 -1.299", "H -0.483 0.646 0.300", "H 1.680 0.072 2.174", "H -2.786 -1.060 2.894", "H -4.510 -0.533 1.738", "H -4.385 -2.060 1.867", "H 2.077 1.510 1.436", "H 2.351 0.137 0.678", "H 0.852 3.287 1.211", "H 0.982 2.277 0.037"], "intermediate 1": ["O 2.255 -0.341 -0.756", "Si 0.911 -0.444 -1.819", "O -0.366 -1.493 -1.334", "Ge 0.757 0.884 -3.842", "O 0.151 0.879 -0.818", "O -1.102 0.507 1.358", "P -0.759 -0.792 2.158", "O 0.580 -0.744 2.824", "O -1.868 -0.972 3.240", "O -0.914 -2.001 1.162", "O -4.302 -1.304 2.423", "O 2.416 0.553 1.613", "O 1.461 2.760 0.701", "H 2.938 -0.997 -0.962", "H 1.598 -1.571 -2.616", "H -0.284 -2.369 -1.742", "H -0.068 2.201 -3.822", "H 0.185 0.035 -5.010", "H 2.183 1.289 -4.307", "H -0.707 -1.803 0.185", "H -0.528 1.348 -1.325", "H -0.571 0.646 0.474", "H 1.694 0.051 2.148", "H -2.819 -1.094 2.897", "H -4.721 -0.459 2.189", "H -4.330 -1.827 1.605", "H 2.070 1.498 1.441", "H 2.391 0.142 0.665", "H 0.779 3.209 1.224", "H 0.967 2.207 0.045"], "saddle 2": ["O 1.592 -1.355 -0.358", "Si 0.614 -0.928 -1.685", "O -0.842 -1.470 -1.061", "Ge -0.931 -0.237 -4.144", "O 0.923 0.704 -1.562", "O -1.861 0.620 1.653", "P -1.419 -0.668 2.416", "O -0.134 -0.537 3.158", "O -2.559 -0.972 3.465", "O -1.470 -1.869 1.414", "O -0.079 2.121 0.560", "O 2.100 -0.327 1.934", "O 2.392 2.208 1.740", "H 1.764 -2.303 -0.252", "H 1.238 -1.738 -2.741", "H -1.621 -1.301 -1.614", "H -2.165 0.687 -4.537", "H -1.452 -1.572 -4.832", "H 0.039 0.213 -5.321", "H -1.204 -1.689 0.450", "H 0.532 1.206 -2.295", "H -1.138 1.210 1.230", "H 1.222 -0.426 2.450", "H -3.441 -1.157 3.095", "H 0.276 1.632 -0.225", "H -0.488 2.927 0.206", "H 2.282 0.683 1.866", "H 1.913 -0.689 0.994", "H 2.428 2.636 2.610", "H 1.487 2.388 1.389"], "intermediate 2": ["O -0.931 -1.198 -2.456", "Si 0.325 -0.152 -2.633", "O 1.347 -0.570 -1.430", "Ge 3.573 1.374 -0.113", "O -0.299 1.365 -2.391", "O 0.126 1.090 1.577", "P 0.488 -0.280 2.056", "O 0.484 -1.349 0.908", "O -0.427 -0.886 3.155", "O 1.892 -0.280 2.775", "O -1.658 1.580 -0.108", "O -2.754 -0.749 -0.326", "O -2.658 -1.728 2.263", "H 0.810 -1.051 0.002", "H 0.940 -0.226 -3.966", "H 2.094 0.071 -1.131", "H 3.357 2.940 0.091", "H 3.679 1.067 1.468", "H 5.153 1.459 -0.311", "H 2.591 0.231 2.292", "H 0.223 2.148 -2.631", "H -1.175 1.629 -0.986", "H -2.153 -1.077 -1.033", "H -1.338 -1.241 2.814", "H -0.921 1.397 0.613", "H -2.201 0.717 -0.159", "H -3.647 -0.780 -0.704", "H -1.529 -1.344 -3.207", "H -2.691 -2.698 2.257", "H -2.702 -1.457 1.314"], "saddle 3": ["O 0.006 -3.234 -0.086", "Si -0.961 -1.918 -0.302", "O -0.832 -1.024 1.080", "Ge -2.632 2.093 1.579", "O -0.356 -1.114 -1.596", "O 1.432 0.226 1.673", "P 2.177 0.867 0.447", "O 2.199 -0.199 -0.703", "O 1.644 2.158 -0.043", "O 3.646 1.094 0.982", "O 2.750 -2.613 -0.149", "O -0.794 2.791 -0.817", "O -1.555 1.134 -2.718", "H -0.158 -3.824 0.668", "H -2.359 -2.251 -0.595", "H -1.553 -0.399 1.323", "H -2.753 0.542 1.925", "H -4.179 2.403 1.548", "H -2.305 2.600 3.037", "H -1.222 0.270 -2.386", "H 0.132 2.517 -0.542", "H 0.565 -0.241 1.476", "H 2.506 -1.162 -0.469", "H -1.084 2.170 -1.560", "H 1.844 -2.996 -0.149", "H 3.228 -3.071 -0.858", "H -1.493 2.546 0.096", "H 0.543 -0.730 -1.507", "H -2.521 1.047 -2.732", "H 4.083 0.319 1.378"], "the products' complex": ["O -1.085 0.391 2.065", "Si 0.197 1.365 1.773", "O 1.506 0.357 1.592", "Ge -4.088 1.426 0.235", "O 1.856 -0.367 -2.236", "O 0.800 -2.557 -1.362", "P 0.077 -2.437 0.015", "O -0.365 -3.940 0.215", "O 1.140 -2.173 1.139", "O -1.041 -1.449 0.048", "O 0.037 2.304 0.445", "O -0.645 0.772 -1.662", "O 3.358 0.863 -0.299", "H -1.216 -0.333 1.404", "H 0.362 2.254 2.931", "H 2.222 0.613 0.951", "H -5.417 1.820 -0.436", "H -4.301 1.325 1.755", "H -3.028 2.495 -0.068", "H 2.470 0.063 -1.589", "H 2.336 -0.427 -3.076", "H 1.241 -1.707 -1.716", "H -0.904 -4.105 1.009", "H 1.299 -1.194 1.356", "H 0.217 0.477 -2.025", "H -3.627 0.066 -0.312", "H -0.948 -0.011 -1.154", "H -0.212 1.828 -0.396", "H 4.230 0.479 -0.112", "H 3.528 1.801 -0.488"], "saddle 4": ["O -1.149 0.176 0.962", "Si -0.063 1.192 1.767", "O 0.697 2.353 0.818", "Ge 1.112 0.306 3.655", "O 1.415 -0.082 0.662", "O -0.250 -2.841 -2.804", "P -0.429 -1.442 -2.092", "O -1.560 -0.825 -2.965", "O -1.000 -1.806 -0.671", "O 0.811 -0.619 -2.004", "O 1.089 -2.757 1.181", "O -1.989 1.651 -2.575", "O 0.582 2.152 -1.978", "H -2.080 0.416 1.090", "H -1.084 2.076 2.437", "H 0.343 3.244 0.970", "H 0.603 0.966 4.958", "H 0.899 -1.218 3.801", "H 2.634 0.551 3.574", "H 1.376 -1.032 0.940", "H 1.265 -0.134 -0.311", "H 0.429 -3.419 -2.412", "H -1.753 0.186 -2.829", "H -1.039 -1.024 -0.017", "H 0.745 -2.866 2.081", "H 0.300 -2.771 0.609", "H -2.256 2.121 -3.381", "H -1.072 1.980 -2.360", "H 0.770 1.195 -2.100", "H 0.654 2.273 -1.006"], "intermediate 3": ["O 0.245 -0.973 -1.066", "Si 1.717 0.325 -1.051", "O 2.181 -0.529 0.342", "Ge 3.672 1.852 -1.109", "O 0.527 1.509 -0.885", "O -1.288 0.399 2.628", "P -0.734 -1.034 2.418", "O -1.167 -1.669 1.135", "O -1.235 -1.760 3.728", "O 0.832 -1.032 2.555", "O -1.835 1.588 0.493", "O -3.197 -0.643 -0.410", "O -1.767 -0.554 -2.733", "H -0.254 -1.209 -0.238", "H 1.961 -0.229 -2.405", "H 3.032 -0.251 0.714", "H 3.674 2.746 -2.385", "H 3.848 2.861 0.065", "H 5.036 1.102 -1.173", "H 1.331 -0.861 1.694", "H 0.858 2.417 -0.817", "H -1.007 1.541 -0.048", "H -4.101 -0.914 -0.191", "H -0.923 -2.675 3.842", "H -1.515 0.928 1.739", "H -2.451 0.943 0.075", "H -2.599 -1.135 0.201", "H -0.454 -0.820 -1.770", "H -2.440 -0.632 -2.014", "H -1.947 -1.291 -3.336"], "saddle 5": ["O 0.014 -1.085 -0.749", "Si 1.399 -0.107 -0.809", "O 2.052 -0.739 0.598", "Ge 3.910 1.513 -0.930", "O 0.615 1.372 -0.703", "O -1.218 0.250 2.768", "P -0.813 -1.177 2.622", "O -1.276 -1.839 1.288", "O -1.469 -2.007 3.788", "O 0.733 -1.420 2.768", "O -1.588 1.665 0.663", "O -3.390 0.519 -0.710", "O -1.915 -0.742 -2.649", "H -0.757 -1.537 0.440", "H 1.950 -0.478 -2.119", "H 2.893 -0.323 0.847", "H 3.808 2.830 -1.816", "H 4.878 2.104 0.185", "H 5.020 0.779 -1.798", "H 1.275 -1.173 1.953", "H 1.192 2.152 -0.699", "H -0.734 1.581 0.126", "H -4.016 1.142 -1.111", "H -1.244 -2.954 3.818", "H -1.458 1.112 1.515", "H -2.341 1.217 0.106", "H -2.934 0.073 -1.465", "H -0.636 -0.978 -1.485", "H -2.278 -1.558 -3.031", "H -1.670 -0.191 -3.410"]}, "run_times": ["search by a learned potential (OrbMol-v2) plus a model of solvation (30 atoms): 723 s on 32 vCPUs (Intel Xeon).", "convergence of saddles, with the descents to their ends, by B3LYP-D4 in C-PCM water, in PySCF, 7 runs (30 atoms): 666 to 1,640 s each on 16 vCPUs (AMD EPYC, Intel Xeon).", "relaxation of the lowest candidates by B3LYP-D4 in C-PCM water, in PySCF, 6 runs (30 atoms): 178 to 805 s each on 16 vCPUs (AMD EPYC).", "vibrations by B3LYP-D4 in C-PCM water, in PySCF, 11 runs (30 atoms): 745 to 1,448 s each on 32 vCPUs (AMD EPYC, Intel Xeon).", "def2-TZVPD single points in PySCF, in four functionals in SMD water, and in ωB97M-V also in C-PCM and a vacuum, 12 runs (30 atoms): 623 to 1,291 s each on 8 vCPUs (AMD EPYC, Intel Xeon).", "search by a learned potential (OrbMol-v2) plus a model of solvation, 4 runs (3 to 10 atoms): 10 to 215 s each on 4 vCPUs (AMD EPYC).", "relaxation of the lowest candidates by B3LYP-D4 in C-PCM water, in PySCF, 4 runs (3 to 10 atoms): 17 to 92 s each on 4 vCPUs (AMD EPYC).", "vibrations by B3LYP-D4 in C-PCM water, in PySCF, 4 runs (3 to 10 atoms): 7 to 94 s each on 4 vCPUs (AMD EPYC).", "search by a learned potential (OrbMol-v2) plus a model of solvation (20 atoms): 636 s on 16 vCPUs (Intel Xeon).", "relaxation of the lowest candidates by B3LYP-D4 in C-PCM water, in PySCF (20 atoms): 182 s on 8 vCPUs (AMD EPYC).", "vibrations by B3LYP-D4 in C-PCM water, in PySCF (20 atoms): 343 s on 16 vCPUs (AMD EPYC).", "def2-TZVPD single points in PySCF, in four functionals in SMD water, and in ωB97M-V also in C-PCM and a vacuum, 5 runs (3 to 20 atoms): 18 to 464 s each on 4 vCPUs (AMD EPYC, Intel Xeon)."]}